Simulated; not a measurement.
{"formula": "Pt6ZnSn", "space_group": "P4/mmm", "property": "relaxed structure and formation energy", "method": {"name": "r²SCAN", "program": "our DFT code", "known_error": "On alloys and other crystals with few anions or none in our tests, it missed measured formation enthalpies by 0.05 eV per atom and volumes by 1.5% on average. Its competing phases and elements may have used any of our builds. Put on one zero, their energies agreed within 0.13 meV per atom in nine of ten, but about one magnetic run in fifty ended in another state."}, "notes": ["A learned potential took the relaxation's first steps, and DFT finished it. No distortion of lower symmetry was looked for, except any that an order of spins or orbitals brings, so the crystal may be unstable against one.", "The values with spin–orbit coupling rest on a further run, with no atom moved. All the others leave it out. In our tests on six compounds, our DFT code and VASP differed by 0.01 eV per atom on average in the coupling's effect on the formation energy.", "The hull is built from a list of measured and predicted phases of these elements, in the same method. Most of those were relaxed by a learned potential and then loosely by DFT, which in a few left the potential's cell as it was.", "In our tests the cohesive energies of 22 transition metals missed by 0.4 eV per atom on average, and a compound carries its elements' errors in proportion.", "The states at the Fermi level are averaged over about 0.1 eV.", "A label such as Pt1 counts that element's sites, in the structure's order.", "The formation energy is relative to fcc Pt, hcp Zn and grey Sn.", "Our list of phases has no other structure of this formula, so none was compared.", "r²SCAN puts grey tin, the reference for Sn, about 0.1 eV per atom too far below white tin, the metal (against the real difference in Mehl et al., arXiv:2010.07168). So a metal's formation energy can be about 0.1 eV too high for each Sn atom, as our fit to measured intermetallics also finds, with a wide scatter. That changes its energy above the hull only where elemental Sn is a competing phase."], "values": {"formation_energy_eV_per_atom": -0.381, "energy_above_hull_meV_per_atom": 3, "cohesive_energy_eV_per_atom": 5.23, "band_gap_eV": 0.0, "states_at_fermi_level_per_eV_per_atom": 0.74, "unenhanced_sommerfeld_coefficient_mJ_per_K2_per_mol_of_atoms": 1.75, "density_g_per_cm3": 18.1, "volume_Å3_per_atom": 15.53, "magnetic_order": "none", "formation_energy_with_spin_orbit_eV_per_atom": -0.352, "band_gap_with_spin_orbit_eV": 0.0, "states_at_fermi_level_with_spin_orbit_per_eV_per_atom": 0.68, "dimensions_of_bonding": 3, "is_polar": false, "nearest_neighbours_Å": {"Pt–Pt": 2.75, "Pt–Zn": 2.75, "Pt–Sn": 2.8}, "neighbours": {"Pt1": "8 Pt at 2.75 Å and 4 Zn at 2.80 Å [cuboctahedron]", "Pt2": "4 Sn at 2.80 Å and 8 Pt at 2.85 Å [cuboctahedron]", "Pt3": "8 Pt (2 at 2.75, 4 at 2.80 and 2 at 2.85 Å), 2 Zn at 2.75 Å and 2 Sn at 2.85 Å [cuboctahedron]", "Zn": "12 Pt (8 at 2.75 and 4 at 2.80 Å) [cuboctahedron]", "Sn": "12 Pt (4 at 2.80 and 8 at 2.85 Å) [cuboctahedron]"}, "shortest_distances_of_other_pairs_Å": {"Zn–Sn": 3.96, "Zn–Zn": 3.96, "Sn–Sn": 3.96}, "lowest_mixture_of_other_formulas": [{"formula": "Pt9ZnSn2", "space_group": "P4/mmm", "share_of_atoms": 0.75, "formation_energy_eV_per_atom": -0.39, "structure_is_from": "Alexandria"}, {"formula": "Pt3Zn", "space_group": "Pm-3m", "share_of_atoms": 0.25, "formation_energy_eV_per_atom": -0.364, "structure_is_from": "the Materials Project"}], "energy_above_that_mixture_meV_per_atom": 3}, "structure": {"cell": {"a": 3.961, "c": 7.92}, "sites": [["Pt", "1a", 0, 0, 0], ["Pt", "1b", 0, 0, 0.5], ["Pt", "4i", 0, 0.5, 0.2405], ["Zn", "1c", 0.5, 0.5, 0], ["Sn", "1d", 0.5, 0.5, 0.5]], "relaxed_in": "r²SCAN", "before_relaxation": {"source": "a calculated one from the Alexandria database", "space_group": "P4/mmm", "cell": {"a": 3.997, "c": 7.987}, "sites": [["Pt", "1a", 0, 0, 0], ["Pt", "1b", 0, 0, 0.5], ["Pt", "4i", 0, 0.5, 0.2407], ["Zn", "1c", 0.5, 0.5, 0], ["Sn", "1d", 0.5, 0.5, 0.5]]}}, "notes_on_the_results": {"notes": ["The relaxed crystal is itself among the listed phases, one from Alexandria.", "No lower state came from starting with parallel or opposed spins."]}, "run_times": {"relaxation_and_ground_state": ["The learned potential PET-MAD, first guess at the structure, which DFT may not use (8 atoms): 14 s on 4 vCPUs (AMD EPYC).", "Our DFT code, r²SCAN single point, 11 runs (8 atoms): from 7 s (294 k-points, light settings) to 18 s (294 k-points, spin-polarised, light settings) on 4 vCPUs (AMD EPYC), summing to 2.2 min.", "Our DFT code, r²SCAN single point (16 atoms, 196 k-points, spin-polarised, light settings): 14 s on 16 vCPUs (AMD EPYC).", "Our DFT code, r²SCAN relaxation (8 atoms, 294 k-points, 4 steps): 13 s on 4 vCPUs (AMD EPYC).", "Our DFT code, r²SCAN single point with band energies (8 atoms, 384 k-points, bands at 178 k-points): 17 s on 4 vCPUs (AMD EPYC).", "Our DFT code, r²SCAN single point with density of states (8 atoms, 144 k-points, 1,152-point k-mesh for the density of states): 20 s on 4 vCPUs (AMD EPYC).", "Our DFT code, r²SCAN+SOC single point with density of states (8 atoms, 144 k-points, 1,152-point k-mesh for the density of states): 17 s on 16 vCPUs (AMD EPYC).", "Together these used 21 vCPU-minutes."]}}